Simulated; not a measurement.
{"formula": "Zr2Cr3Fe", "space_group": "C2/m", "property": "magnetic ordering temperature, exchange couplings and magnons", "method": {"name": "r²SCAN linear response, with a classical Monte Carlo", "program": "The DFT code and UppASD 6.0.2"}, "notes": ["The spins are turned slightly, with all the electrons free to relax, and the energy is mapped on E = −Σ J e·e over pairs of unit vectors, so a positive J favours parallel spins.", "In a ferrimagnet the Curie–Weiss temperature describes only the susceptibility far above the transition, and says little about the transition itself.", "The Curie–Weiss temperature is much rougher than an ordering temperature, and can have the wrong sign where couplings compete.", "A coupling's neighbours are the number of such pairs that an atom of its first site has, on average.", "An element's sites are numbered as they come in the structure.", "The remaining notes are on the crystal's structure and ground state.", "r²SCAN puts the magnetic metals Cr, Fe and Co too low in energy beside many of their compounds, so one that has been made can seem unstable, most of all where that element is among its competing phases.", "r²SCAN can give a metal moments that are too large, or that the real one lacks, and can choose the wrong order.", "r²SCAN's large moments on Cr made several metals' volumes over 5% too large in our tests."], "caution": "The crystal's structure or ground state is in some doubt; see the notes after the results.", "structure": {"cell": {"a": 8.645, "b": 5.369, "c": 5.24, "beta": 126.79}, "sites": [["Zr", "4i", 0.374, 0, 0.1255], ["Cr", "2a", 0, 0, 0], ["Cr", "4f", 0.25, 0.25, 0.5], ["Fe", "2c", 0, 0, 0.5]], "relaxed_in": "r²SCAN", "starting_structure": "a calculated one from the Alexandria database"}, "values": {"curie_temperature_K": 1120, "mean_field_temperature_K": 1960, "curie_weiss_temperature_K": -988, "model_keeps_the_order": true, "magnon_bandwidth_meV": 653, "mean_spins_with_what_they_induce_μB": {"Cr2": 1.89, "Cr1": 1.97, "Fe": 1.57}, "chief_couplings": [{"pair": "Cr2–Fe", "distance_Å": 2.54, "neighbours": 2, "spins": "opposed", "J_meV": -86.9}, {"pair": "Cr2–Cr1", "distance_Å": 2.56, "neighbours": 2, "spins": "opposed", "J_meV": -150.4}, {"pair": "Cr2–Cr1", "distance_Å": 5.51, "neighbours": 2, "spins": "opposed", "J_meV": 7.5}, {"pair": "Cr1–Fe", "distance_Å": 2.62, "neighbours": 2, "spins": "parallel", "J_meV": 21.8}, {"pair": "Cr2–Cr2", "distance_Å": 2.68, "neighbours": 2, "spins": "parallel", "J_meV": -1.0}, {"pair": "Cr2–Cr2", "distance_Å": 5.09, "neighbours": 2, "spins": "parallel", "J_meV": -11.2}, {"pair": "Cr2–Cr2", "distance_Å": 5.09, "neighbours": 2, "spins": "parallel", "J_meV": 9.7}, {"pair": "Cr2–Cr2", "distance_Å": 5.89, "neighbours": 4, "spins": "parallel", "J_meV": 9.0}, {"pair": "Cr1–Cr1", "distance_Å": 5.24, "neighbours": 2, "spins": "parallel", "J_meV": 15.3}]}, "ground_state": {"method": "r²SCAN", "program": "dft", "energy_above_hull_meV_per_atom": 124, "magnetic_order": "ferrimagnetic", "kind_of_order_is_decided_in_this_method": null}, "notes_on_the_results": {"notes": ["In this calculation it is a metal.", "All of one atom's couplings add up to: Cr2 +462, Cr1 +661, Fe +343 meV. In such a sum each counts as positive where it favours this order. The model fades them out between 12 and 24 Å, and each sum is of the faded ones, though the chief couplings are given whole. In the model, parallel spins lie 367 meV per spin above this order, with the structure held.", "In the model this order is stable against every small turn, so no spiral, canting or other order lies lower.", "The magnons are from linear spin-wave theory without anisotropy, and the long waves' energy doesn't go as the square of their wavevector, so no stiffness is given for them. The higher magnons would be broadened by the electrons' spin flips.", "The response is on a k-mesh of 945 points, with a smearing of 0.1 eV.", "A metal's distant couplings converge slowly. In our test on 142 metals of up to 16 atoms, by the force theorem, a k-mesh 1.5 times as fine, with the couplings faded out by 36 Å, changed the mean-field temperature by a median 1%. It changed those stiffnesses and magnon speeds that we would give as values by a median 3%, and one in ten by over 14%, and it reversed the order's stability against small turns in 9 of the metals.", "The remaining notes are on the crystal's structure and ground state.", "Whether the kind of order is decided isn't given, since it didn't pass our checks.", "The crystal's relaxation began in space group R-3m with 6 atoms in the primitive cell, and didn't keep that symmetry.", "An estimate puts this formula's other structure higher. It rests on a stored DFT result in the DFT code's r²SCAN.", "A non-collinear magnetic order, of which none was calculated, is likely to be lower."]}, "run_times": {"this_property": ["r²SCAN single point (6 atoms, 144 k-points, spin-polarised, light settings): 16 s on 4 vCPUs (Intel Xeon).", "r²SCAN single point with exchange couplings (6 atoms, 945 k-points, spin-polarised): 7.3 min on 8 vCPUs (Intel Xeon).", "UppASD, classical Heisenberg Monte Carlo temperature scan with the model's ground state and spin waves (4 spins and 4,790 couplings per cell, supercells of some thousands of spins): 12 min on 4 vCPUs (AMD EPYC).", "Together these used 1.8 vCPU-hours."]}}